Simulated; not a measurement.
{"formula": "Li3Pd4Ge", "space_group": "I4/mmm", "property": "relaxed structure and formation energy", "method": {"name": "r²SCAN", "program": "dft", "known_error": "On alloys and other crystals with few anions or none in our tests, it missed measured formation enthalpies by 0.05 eV per atom and volumes by 1.5% on average. Its competing phases and elements may have used any of our builds. Put on one zero, their energies agreed within 0.13 meV per atom in nine of ten, but about one magnetic run in fifty ended in another state."}, "notes": ["A learned potential took the relaxation's first steps, and DFT finished it. No distortion of lower symmetry was looked for, except any that an order of spins or orbitals brings, so the crystal may be unstable against one.", "The hull is built from a list of measured and predicted phases of these elements, in the same method. Most of those were relaxed by a learned potential and then loosely by DFT, which in a few left the potential's cell as it was.", "In our tests the cohesive energies of 22 transition metals missed by 0.4 eV per atom on average, and a compound carries its elements' errors in proportion.", "The states at the Fermi level are averaged over about 0.1 eV.", "A label such as Li1 counts that element's sites, in the structure's order.", "The formation energy is relative to bcc Li, fcc Pd (ferromagnetic in r²SCAN, unlike the real metal; the moments lower that metal by about 10 meV per Pd atom) and diamond Ge.", "Our list of phases has no other structure of this formula, so none was compared."], "values": {"formation_energy_eV_per_atom": -0.545, "energy_above_hull_meV_per_atom": 0, "cohesive_energy_eV_per_atom": 3.67, "band_gap_eV": 0.0, "states_at_fermi_level_per_eV_per_atom": 0.28, "unenhanced_sommerfeld_coefficient_mJ_per_K2_per_mol_of_atoms": 0.67, "density_g_per_cm3": 8.18, "volume_Å3_per_atom": 13.17, "magnetic_order": "none", "dimensions_of_bonding": 3, "is_polar": false, "nearest_neighbours_Å": {"Li–Pd": 2.56, "Pd–Ge": 2.57}, "neighbours": {"Li1": "8 Pd at 2.57 Å, 2 Li at 2.91 Å and 4 Ge at 2.99 Å", "Li2": "8 Pd (4 at 2.56 and 4 at 2.60 Å), 5 Li (1 at 2.91 and 4 at 2.99 Å) and 1 Ge at 2.97 Å", "Pd": "6 Li (2 at 2.56, 2 at 2.57 and 2 at 2.60 Å), 2 Ge at 2.57 Å and 6 Pd (1 at 2.93, 1 at 2.95 and 4 at 2.99 Å)", "Ge": "8 Pd at 2.57 Å and 6 Li (2 at 2.97 and 4 at 2.99 Å)"}, "lowest_mixture_of_other_formulas": [{"formula": "Li2Pd3Ge", "space_group": "P-3m1", "share_of_atoms": 0.5, "formation_energy_eV_per_atom": -0.569, "structure_is_by_analogy": true}, {"formula": "Li5Pd6Ge", "space_group": "Cmmm", "share_of_atoms": 0.5, "formation_energy_eV_per_atom": -0.508, "structure_is_from": "OQMD"}], "energy_above_that_mixture_meV_per_atom": -6}, "structure": {"cell": {"a": 4.231, "c": 11.767}, "sites": [["Li", "2a", 0, 0, 0], ["Li", "4e", 0, 0, 0.2475], ["Pd", "8g", 0, 0.5, 0.1246], ["Ge", "2b", 0, 0, 0.5]], "relaxed_in": "r²SCAN", "before_relaxation": {"source": "a calculated one from the Alexandria database", "space_group": "I4/mmm", "cell": {"a": 4.278, "c": 11.871}, "sites": [["Li", "2a", 0, 0, 0], ["Li", "4e", 0, 0, 0.2477], ["Pd", "8g", 0, 0.5, 0.1246], ["Ge", "2b", 0, 0, 0.5]]}}, "notes_on_the_results": {"notes": ["The relaxed crystal is itself among the listed phases, one from Alexandria.", "No lower state came from starting with parallel spins."]}, "run_times": {"relaxation_and_ground_state": ["The learned potential PET-MAD, first guess at the structure, which DFT may not use (8 atoms): 16 s on 4 vCPUs (AMD EPYC).", "r²SCAN single point, 5 runs (8 atoms): from 7 s (288 k-points, light settings) to 16 s (864 k-points) on 4 vCPUs (Intel Xeon), summing to 53 s.", "r²SCAN relaxation (8 atoms, 400 k-points, 6 steps): 11 s on 4 vCPUs (Intel Xeon).", "r²SCAN relaxation (8 atoms, 864 k-points, 6 steps): 12 s on 16 vCPUs (Intel Xeon).", "r²SCAN single point with band energies (8 atoms, 400 k-points, bands at 184 k-points): 21 s on 4 vCPUs (Intel Xeon).", "Together these used 9.9 vCPU-minutes."]}}